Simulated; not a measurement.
{"formula": "PbTiO3", "space_group": "P4mm", "property": "relaxed structure and ground state", "method": {"name": "PBE", "program": "dft", "in_general": "The crystal is relaxed with density functional theory in a plane-wave PAW code, using PBE, a GGA functional, with spin. DFT starts from a learned potential's guess (PET-MAD or PET-OMat) where that lies near the starting structure, and from the starting structure too where the guess goes far. A few collinear magnetic orders are tried wherever a moment survives, and the relaxation keeps the starting symmetry unless such an order lowers it. All this is at 0 K, for perfectly ordered crystals, without zero-point energy, spin–orbit coupling, a Hubbard U or long-range dispersion forces.", "caveats": ["Spin–orbit coupling, which is left out, may narrow this gap. In our tests on 186 insulators with lead, pooled over methods from PBE and r²SCAN to hybrids and G₀W₀, it took 0.3 eV off the gap in the median, and up to 1.4."]}, "values": {"volume_Å3_per_atom": 14.1, "density_g_per_cm3": 7.14, "formation_energy_eV_per_atom": -2.313, "band_gap_eV": 1.97, "least_direct_gap_eV": 2.89, "magnetic_order": "none"}, "structure": {"cell": {"a": 3.839, "c": 4.783}, "sites": [["Pb", "1a", 0, 0, 0], ["Ti", "1b", 0.5, 0.5, 0.441], ["O", "1b", 0.5, 0.5, 0.8048], ["O", "2c", 0.5, 0, 0.3298]], "relaxed_in": "PBE", "starting_structure": "a measured one from the Crystallography Open Database", "before_relaxation": {"space_group": "P4mm", "cell": {"a": 3.899, "c": 4.15}, "sites": [["Pb", "1a", 0, 0, 0], ["Ti", "1b", 0.5, 0.5, 0.4618], ["O", "1b", 0.5, 0.5, 0.887], ["O", "2c", 0.5, 0, 0.385]]}}, "measured": ["Measured at 298 K: a = 3.899 Å and c = 4.150 Å (Yoshiasa et al., Acta Crystallographica B, 2016; COD 2107521). The relaxed volume is 11.7% larger. In the measured cell, the relaxed fractional coordinates put every atom within 0.18 Å of its measured place."], "notes_on_the_results": {"notes": ["Relaxed PbTiO₃: space group P4mm, 5 atoms in the primitive cell, 14.10 Å³ per atom, 7.14 g/cm³", "Neighbours: Pb has 8 O (4 at 2.48 and 4 at 2.87 Å). Ti has 5 O (1 at 1.74 and 4 at 1.99 Å) [TiO₅ square pyramid]. O1 has 1 Ti at 1.74 Å and 4 Pb at 2.87 Å. O2 has 2 Ti at 1.99 Å (149° apart) and 2 Pb at 2.48 Å. The shortest Pb–Ti distance is 3.44 Å, Pb–Pb 3.84 Å and Ti–Ti 3.84 Å.", "The strongest bonds, judged by their lengths, form layers, but the longer bonds between those, of which the shortest is Pb–O at 2.87 Å, add up to enough for the network to count as three-dimensional.", "Formation energy: −2.313 eV per atom, from fcc Pb (space group Fm-3m), hcp Ti (space group P6_3/mmc) and O₂ molecules.", "Magnetism: no moments survive from a start with parallel spins.", "Band gap (PBE): 1.97 eV, indirect, from X to Z. The least direct gap is 2.89 eV, at X. Spin–orbit coupling, which is left out, may narrow this gap. In our tests on 186 insulators with lead, pooled over methods from PBE and r²SCAN to hybrids and G₀W₀, it took 0.3 eV off the gap in the median, and up to 1.4."]}, "run_times": {"this_calculation": ["PBE single point (5 atoms, 150 k-points, spin-polarised): 5 s on 4 vCPUs (Intel Xeon).", "PBE relaxation, 3 runs (5 atoms): from 6 s (150 k-points, 3 steps) to 8 s (150 k-points, 9 steps) on 4 vCPUs, summing to 20 s.", "PBE single point with band energies, 2 runs (5 atoms, 150 k-points): 5 s (bands at 98 k-points) and 5 s (bands at 13 k-points) on 4 vCPUs.", "Together these used 2.3 vCPU-minutes."]}}